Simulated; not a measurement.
{"formula": "NiTeS", "space_group": "P3m1", "property": "orbital make-up of the electronic states", "method": {"name": "r²SCAN+rVV10, with Löwdin's projections of the states", "program": "our DFT code", "known_error": "In our tests on 61 crystals, our DFT code and VASP agreed within 0.05 eV on a centre and 1 point on a share nine times in ten, but another choice of orbitals often changes a share by 10 to 60% of itself, and typically moves a centre by 0.1 eV, or by 0.3 for an early metal's d and 0.7 for a metal's p."}, "notes": ["Our DFT code projects the states on free atoms' orbitals, made orthogonal by Löwdin's method, and our own script averages over energy, so counts and shares are approximate.", "A shell's centre is the mean energy of the middle 80% of its filled states, over all its element's atoms, and its marks are the means around their 10% and 90% points. Its count includes its share of the bonds, so a formally empty shell has one too.", "Energies are from the Fermi level, and states are counted down to −12 eV, or −17 for Te 5s, Te 5p and S 3p. A shell may have gaps between its marks, so its centre is a mean and needn't be a level. Weight in a distant band can pull a mark far out, and the centre too.", "Densities of states are of both spins, and are converged to about 5%, except beside narrow peaks and in dips. Those at the Fermi level are averaged over about 0.1 eV, so beside a steep edge they take in its tail.", "The rest of the states lies in shells that aren't named, such as most elements' outer s, or in no orbital, as between the atoms. Most metals' empty p shells aren't projected on, so their neighbours' counts and shares take in part of that weight.", "These states are calculated without spin–orbit coupling, which would split Te 5p."], "structure": {"cell": {"a": 3.608, "c": 4.936}, "sites": [["Ni", "1a", 0, 0, 0], ["Te", "1b", "1/3", "2/3", 0.2869], ["S", "1c", "2/3", "1/3", 0.7875]], "relaxed_in": "r²SCAN+rVV10", "starting_structure": "a calculated one from the Alexandria database"}, "values": {"filled_shells": {"Ni 3d": {"electrons_per_atom": 8.7, "centre_eV": -2.74, "lower_mark_eV": -4.5, "upper_mark_eV": -1.5}, "Te 5s": {"electrons_per_atom": 1.9, "centre_eV": -11.9, "lower_mark_eV": -13.6, "upper_mark_eV": -7.1}, "Te 5p": {"electrons_per_atom": 3.9, "centre_eV": -3.94, "lower_mark_eV": -6.9, "upper_mark_eV": -1.1}, "S 3p": {"electrons_per_atom": 4.6, "centre_eV": -3.94, "lower_mark_eV": -6.3, "upper_mark_eV": -1.1}}, "states_at_the_fermi_level_per_eV_per_atom": 0.39, "mean_states_per_eV_per_atom_in_ranges_from_the_fermi_level": {"−1.5 to 0 eV": 0.49, "−0.3 to 0 eV": 0.32, "0 to 0.3 eV": 0.53, "0 to 1.5 eV": 0.65}, "shares_at_the_fermi_level_percent": {"Ni 3d": 38, "Te 5p": 33, "S 3p": 21, "Te 5s": 2, "the rest": 6}, "states_at_the_fermi_level_per_eV_per_atom_of_its_element": {"Ni 3d": 0.44, "Te 5s": 0.018, "Te 5p": 0.39, "S 3p": 0.25}}, "ground_state": {"method": "r²SCAN+rVV10", "program": "our DFT code", "energy_above_hull_meV_per_atom": 80, "magnetic_order": "none"}, "notes_on_the_results": {"notes": ["Within 1.5 eV of the Fermi level the density of states, per eV and atom and averaged over about 0.1 eV, is highest (1.04) at the lower end of that range. Within 1.5 eV of the Fermi level it is lowest (0.31) at −0.20 eV."]}, "run_times": {"this_property": ["Our DFT code, r²SCAN+rVV10 single point with density of states (3 atoms, 847 k-points, 5,733-point k-mesh for the density of states): 53 s on 4 vCPUs (Intel Xeon)."]}}